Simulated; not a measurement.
{"formula": "LaRh2Si2", "space_group": "I4/mmm", "property": "surface energy and work function", "of": {"face": "(1 0 1)", "termination": "half a plane of La, with Rh at 0.96 Å beneath it as cut"}, "method": {"name": "r²SCAN on a slab", "program": "dft", "known_error": "In our r²SCAN tests, work functions were 0.2 eV too low on average and up to 0.7 (37 faces of 16 crystals), and five elements' mean surface energies within 21% of measurement; compounds' are untested."}, "notes": ["The surface stress is rough: in our test on one face of a metal, it went from 0.8 to 1.9 N/m with the mesh and the thickness.", "The cut leaves half of one plane on each side, and a face that ends in a whole plane can have very different values.", "The cut breaks 17.4 La–Rh (3.31 Å), 17.4 La–Si (3.21 Å), 8.7 Rh–Rh (2.91 Å) and 8.7 Rh–Si (2.40 Å) bonds per nm², for the two new faces together.", "The slab is bare and stoichiometric. A learned potential (PET-OMat) chose its cut and starting positions, from which r²SCAN relaxed it. A reconstruction may have been missed, and no other thickness was tried."], "values": {"surface_energy_J_per_m2": 1.7, "work_function_eV": 2.68, "tensile_surface_stress_averaged_over_directions_N_per_m": 1.1, "outer_atoms_move_out_from_slab_middle_A": {"La": -0.13}}, "structure": {"cell": {"a": 4.12, "c": 10.382}, "sites": [["La", "2a", 0, 0, 0], ["Rh", "4d", 0, 0.5, 0.25], ["Si", "4e", 0, 0, 0.3695]], "relaxed_in": "r²SCAN", "starting_structure": "a calculated one from the Materials Project", "slab": {"atoms": 40, "thickness_A": 15.3, "surface_cell": {"a": 5.95, "b": 8.24, "gamma": 69.8}}}, "ground_state": {"method": "r²SCAN", "program": "dft", "energy_above_hull_meV_per_atom": 0, "magnetic_order": "none"}, "notes_on_the_results": {"notes": ["Another cut of this face gives 1.63 J/m²."]}, "run_times": {"this_property": ["The learned potential PET-OMat, first guess at the structure, which DFT may not use (5 atoms): 12 s on 4 vCPUs (AMD EPYC).", "The learned potential PET-OMat, screening and relaxations of candidate slabs, 3 runs (at most 112 atoms): from 26 s (1 face) to 91 s (13 faces) on 16 vCPUs, summing to 2.5 min.", "r²SCAN relaxation in a fixed cell, 5 runs (cell with vacuum): from 15 s (15 atoms, 81 k-points, 5 steps) to 90 s (40 atoms, 35 k-points, 7 steps) on 16 vCPUs (AMD EPYC), summing to 3.7 min.", "r²SCAN single point, 4 runs: from 30 s (5 atoms, 2,548 k-points) to 48 s (5 atoms, 2,450 k-points) on 4 vCPUs (AMD EPYC), summing to 2.6 min.", "r²SCAN single point, 6 runs: from 28 s (10 atoms, 1,274 k-points) to 70 s (40 atoms, 70 k-points, cell with vacuum) on 16 vCPUs (AMD EPYC), summing to 4.2 min.", "Together these used 2.9 vCPU-hours.", "These runs were for 5 cuts of its faces together."]}}